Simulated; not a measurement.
{"material": "amorphous SiO₂/largely crystalline HfO₂ with an oxide layer of 75% Eu and 25% La", "family": "dipole layers between amorphous silica and largely crystalline hafnia", "design": {"dopant": "Eu", "codopant": "La", "share": 25}, "added_cations_1e14_per_cm2": {"Eu": 5.44, "La": 1.81}, "method": "Learned potentials made this structure. NEP89 quenched the two films, and PET-MAD relaxed them, and then, with every mass set to 25 u, melted the middle of the stack at 5000 K, held it at 3200 K for 4.5 ps, cooled it to 1400 K in 9 ps and then to 100 K, and relaxed it. r²SCAN in VASP at 420 eV (PAW, Γ point, dipole correction) then relaxed it for up to 12 steps, towards 0.12 eV/Å. Atoms tagged 0 stayed where the potentials put them, and those tagged 2 moved as one body. A threshold shift is the vacuum step of a blank, which is the same stack with a layer of HfO₂, less this stack's. The learned potential is poor for open 4f shells, so it melted Y in place of Eu, and only the DFT relaxation tells the two apart. There Eu is trivalent, with its 4f electrons held in the core, so their levels are left out of the gap. Our DFT code has no PAW file of Eu, Gd or Yb with 4f in the core, so VASP calculated these cells. The undoped ones are our DFT code's.", "check_against_measurements": "This method missed its check: for six elements, differences between mean shifts were 0.32 V off, where 0.25 was allowed and predicting no change gives 0.44. That supports a large change's direction, and not its size. The other quantities are unchecked. No measured shift was compared for Eu.", "limits": "There is no silicon channel, gate metal or fixed charge, and the layer was put at the interface by hand. The potentials have no explicit long-range electrostatics. PET-MAD's energies favour large dipoles more than r²SCAN's do, so it probably exaggerates differences between layers. The slab's free faces can set its gap. The melt's height is fixed by an assumed volume for each oxide, which the added thickness mostly repeats.", "note": "This is one small glass. Its step scatters from glass to glass by 0.6 to 1.2 V, depending on the layer, so only the mean of many is a prediction. A state's shares are of its weight inside VASP's PAW spheres, and another division would give other shares.", "zero_of_the_shifts": "The blank only adds HfO₂ to HfO₂, which should shift nothing, yet its vacuum step lies 0.26 ± 0.05 V from that of the stack with no layer, for an unknown cause. So the zero of these shifts is unsure by about that much, and those from the blank were mostly more negative than the measured ones.", "threshold_shift_of_all_cells_V": {"mean": -0.453, "standard_error": 0.068, "cells": 128, "mean_from_the_stack_with_no_layer": -0.188}, "r2SCAN": {"vacuum_step_hafnia_less_silica_eV": -0.924, "slab_gap_eV": 4.279, "highest_filled_state_shares": {"Si": 0.0, "O": 0.84, "Hf": 0.03, "La": 0.12, "Eu": 0.02}, "lowest_empty_state_shares": {"Si": 0.0, "O": 0.14, "Hf": 0.85, "La": 0.0, "Eu": 0.01}, "threshold_shift_V": -0.549, "largest_force_left_eV_per_angstrom": 0.175, "dopants": {"Eu": {"effective_coordination_number": 5.17, "oxygen_bond_angstrom": 2.287, "share_of_its_oxygens_on_Si": 0.37, "share_of_its_oxygens_on_Hf": 0.74}, "La": {"effective_coordination_number": 3.52, "oxygen_bond_angstrom": 2.306, "share_of_its_oxygens_on_Si": 0.43, "share_of_its_oxygens_on_Hf": 0.57}}, "Si_O_Si_bridges": 42, "oxygens_on_one_Si": 12, "O_O_bonds": 0}, "structure_from_the_learned_potentials": {"cell_angstrom": [10.5, 10.5, 29.0], "elements": "Si Si O O O O O Si O O Si O O O Si O O O Si O O Si Si O O O O Si O O O O Si O Si O Si O Si O O O O O Si O Si Si Si O O Si Si O O O O O O Si O O O O O Si O Si Si O Si O O O O Hf O Hf Hf Hf O O O O O O Hf Hf Hf O O O Hf Hf Hf O O O O O Hf O O O O Hf Hf O O Hf O Hf O O O Hf Hf O O O Hf Hf O O Hf O Hf Hf O Hf O Hf O O O O O O O O O O O O O La O Eu O Eu Eu O O Eu O O O O O O O La Eu Eu", "tags": "00011101010000001100100100011011000111101101111110000000010110110001011022212212211211211212211211212222111122221212121212111122212211111111222211111111111111111111", "positions_angstrom": [[7.484, 8.54, 6.011], [7.099, 0.85, 5.999], [1.597, 6.34, 5.668], [9.125, 3.132, 10.869], [4.06, 2.52, 12.335], [8.367, 5.297, 16.728], [4.735, 9.194, 8.677], [1.513, 7.954, 10.97], [6.748, 2.186, 5.133], [8.258, 10.053, 11.392], [2.865, 2.581, 6.136], [6.34, 3.605, 7.243], [8.898, 7.745, 6.057], [1.711, 3.65, 5.699], [1.023, 4.974, 6.31], [5.766, 0.5, 6.899], [2.327, 4.434, 12.556], [8.144, 5.504, 11.812], [5.43, 6.338, 5.774], [4.28, 2.982, 5.495], [9.988, 6.098, 13.784], [6.027, 9.98, 8.149], [9.657, 0.68, 7.829], [7.581, 4.657, 14.192], [5.428, 6.012, 7.389], [2.886, 7.628, 7.625], [1.308, 4.886, 7.912], [3.706, 4.068, 11.793], [1.341, 6.521, 10.202], [9.919, 5.189, 6.118], [6.706, 0.21, 9.405], [1.131, 3.462, 15.053], [6.574, 5.019, 8.026], [10.076, 2.051, 8.624], [5.82, 3.424, 5.702], [1.416, 2.856, 10.079], [6.683, 10.004, 10.882], [5.639, 0.44, 11.723], [2.028, 3.647, 16.367], [6.456, 7.503, 5.344], [3.598, 1.299, 10.063], [9.735, 5.122, 9.654], [7.07, 8.876, 7.559], [2.066, 7.743, 12.464], [8.454, 4.601, 10.476], [7.027, 4.661, 9.606], [8.447, 5.813, 13.473], [4.129, 1.056, 11.618], [9.687, 10.045, 10.622], [3.097, 2.569, 7.735], [2.08, 8.963, 5.539], [1.762, 10.338, 6.369], [2.645, 7.499, 6.02], [8.332, 1.097, 7.019], [2.472, 10.2, 7.813], [7.482, 9.965, 5.199], [10.321, 6.966, 8.069], [2.536, 8.784, 10.024], [4.007, 6.961, 5.331], [0.517, 5.846, 9.004], [10.496, 0.93, 11.015], [2.395, 1.121, 5.615], [9.519, 10.054, 9.001], [3.668, 3.906, 10.117], [0.201, 0.15, 6.699], [9.241, 6.435, 6.947], [7.943, 5.784, 7.639], [10.387, 2.331, 10.162], [3.154, 8.936, 8.547], [0.076, 8.772, 11.099], [2.929, 2.653, 9.392], [5.884, 4.93, 5.046], [5.69, 4.135, 21.937], [5.692, 7.635, 21.93], [8.217, 0.642, 22.131], [0.95, 7.607, 19.739], [8.214, 7.64, 22.128], [4.433, 0.635, 23.514], [6.727, 4.539, 15.982], [9.683, 4.138, 23.526], [2.963, 7.632, 22.121], [4.846, 5.119, 12.119], [6.99, 5.88, 20.293], [0.442, 0.648, 21.933], [4.519, 6.126, 19.687], [1.75, 5.785, 20.351], [4.434, 4.133, 23.52], [8.295, 5.681, 18.649], [3.124, 8.999, 13.855], [5.723, 2.387, 23.894], [4.972, 7.87, 17.883], [0.439, 4.135, 21.943], [9.683, 7.638, 23.515], [2.895, 2.203, 18.648], [0.546, 4.265, 19.701], [3.284, 2.381, 23.949], [3.776, 4.17, 18.454], [1.615, 0.588, 18.211], [0.475, 9.39, 23.877], [4.293, 2.391, 20.156], [1.851, 9.386, 22.41], [0.441, 7.634, 21.933], [2.967, 0.638, 22.124], [3.284, 9.383, 23.935], [10.178, 6.152, 19.046], [5.637, 0.761, 19.816], [5.302, 4.204, 19.834], [7.54, 9.317, 16.015], [8.533, 5.893, 23.948], [9.686, 0.639, 23.518], [5.694, 0.645, 21.935], [1.847, 2.385, 22.423], [7.655, 7.664, 18.453], [5.723, 9.386, 23.882], [4.825, 7.927, 13.684], [7.099, 5.888, 22.42], [0.413, 0.338, 19.744], [8.215, 4.138, 22.14], [3.174, 2.438, 16.53], [3.285, 5.888, 23.946], [5.95, 7.606, 19.65], [7.102, 9.39, 22.418], [1.425, 2.377, 20.204], [1.785, 9.397, 20.346], [8.527, 9.494, 17.835], [6.783, 0.485, 18.085], [4.432, 7.633, 23.51], [1.847, 5.882, 22.422], [8.536, 9.389, 23.946], [3.729, 6.161, 17.721], [0.474, 5.89, 23.894], [7.099, 2.389, 22.425], [2.175, 7.487, 18.133], [6.851, 2.356, 20.176], [10.128, 9.153, 16.674], [5.241, 5.873, 16.205], [6.589, 4.321, 18.271], [4.228, 0.658, 18.347], [6.503, 9.447, 20.293], [6.651, 2.577, 16.239], [8.535, 2.388, 23.954], [5.723, 5.887, 23.886], [0.475, 2.385, 23.897], [2.964, 4.134, 22.137], [9.162, 3.858, 19.318], [1.14, 1.582, 13.513], [9.337, 0.814, 18.567], [7.925, 2.407, 18.194], [9.962, 9.003, 19.384], [5.968, 6.879, 12.197], [5.806, 8.031, 15.673], [2.568, 5.181, 16.228], [4.301, 9.703, 15.556], [5.149, 0.978, 16.432], [6.257, 8.48, 10.871], [9.785, 0.512, 13.775], [1.751, 10.291, 14.779], [1.272, 3.561, 17.869], [3.117, 0.105, 12.463], [2.201, 7.719, 15.131], [7.596, 7.206, 13.744], [9.427, 9.046, 14.428], [1.624, 5.759, 14.129], [1.844, 9.322, 16.733]]}, "structure_after_r2SCAN": {"cell_angstrom": [10.5, 10.5, 29.0], "elements": "Si Si O O O O O Si O O Si O O O Si O O O Si O O Si Si O O O O Si O O O O Si O Si O Si O Si O O O O O Si O Si Si Si O O Si Si O O O O O O Si O O O O O Si O Si Si O Si O O O O Hf O Hf Hf Hf O O O O O O Hf Hf Hf O O O Hf Hf Hf O O O O O Hf O O O O Hf Hf O O Hf O Hf O O O Hf Hf O O O Hf Hf O O Hf O Hf Hf O Hf O Hf O O O O O O O O O O O O O La O Eu O Eu Eu O O Eu O O O O O O O La Eu Eu", "tags": "00011101010000001100100100011011000111101101111110000000010110110001011022212212211211211212211211212222111122221212121212111122212211111111222211111111111111111111", "positions_angstrom": [[7.484, 8.54, 6.011], [7.099, 0.85, 5.999], [1.597, 6.34, 5.668], [9.175, 3.071, 10.854], [4.266, 2.468, 12.271], [8.947, 4.605, 16.578], [4.735, 9.194, 8.677], [1.525, 7.882, 10.96], [6.748, 2.186, 5.133], [8.33, 10.072, 11.372], [2.865, 2.581, 6.136], [6.34, 3.605, 7.243], [8.898, 7.745, 6.057], [1.711, 3.65, 5.699], [1.023, 4.974, 6.31], [5.766, 0.5, 6.899], [2.342, 4.188, 12.423], [8.339, 5.474, 11.71], [5.43, 6.338, 5.774], [4.28, 2.982, 5.495], [10.206, 6.042, 13.687], [6.027, 9.98, 8.149], [9.657, 0.68, 7.829], [7.929, 4.452, 14.034], [5.428, 6.012, 7.389], [2.886, 7.628, 7.625], [1.308, 4.886, 7.912], [3.786, 3.974, 11.746], [1.277, 6.459, 10.215], [9.919, 5.189, 6.118], [6.736, 0.249, 9.368], [1.458, 3.147, 15.011], [6.574, 5.019, 8.026], [10.076, 2.051, 8.624], [5.82, 3.424, 5.702], [1.478, 2.819, 10.029], [6.782, 9.977, 10.814], [5.74, 0.351, 11.704], [2.484, 3.252, 16.244], [6.456, 7.503, 5.344], [3.656, 1.246, 10.05], [9.735, 4.987, 9.499], [7.07, 8.876, 7.559], [2.158, 7.616, 12.398], [8.51, 4.515, 10.408], [7.033, 4.659, 9.615], [8.676, 5.7, 13.371], [4.245, 0.996, 11.587], [9.755, 10.023, 10.614], [3.097, 2.569, 7.735], [2.08, 8.963, 5.539], [1.762, 10.338, 6.369], [2.645, 7.499, 6.02], [8.332, 1.097, 7.019], [2.472, 10.2, 7.813], [7.482, 9.965, 5.199], [10.321, 6.966, 8.069], [2.516, 8.736, 10.004], [4.007, 6.961, 5.331], [0.5, 5.816, 8.981], [10.59, 0.893, 10.996], [2.395, 1.121, 5.615], [9.562, 10.038, 8.996], [3.773, 3.852, 10.071], [0.201, 0.15, 6.699], [9.241, 6.435, 6.947], [7.943, 5.784, 7.639], [10.457, 2.301, 10.151], [3.154, 8.936, 8.547], [0.114, 8.741, 11.133], [2.992, 2.608, 9.38], [5.884, 4.93, 5.046], [6.259, 3.661, 21.698], [6.261, 7.162, 21.691], [8.786, 0.168, 21.892], [1.445, 7.136, 19.542], [8.783, 7.166, 21.889], [5.002, 0.161, 23.275], [7.18, 4.145, 15.836], [10.252, 3.664, 23.287], [3.532, 7.158, 21.882], [4.816, 5.106, 12.147], [7.535, 5.413, 20.082], [1.012, 0.174, 21.694], [5.069, 5.649, 19.498], [2.292, 5.324, 20.126], [5.004, 3.659, 23.28], [8.825, 5.202, 18.452], [3.356, 8.766, 13.673], [6.292, 1.913, 23.655], [5.395, 7.482, 17.762], [1.008, 3.662, 21.704], [10.252, 7.165, 23.276], [3.414, 1.76, 18.47], [1.053, 3.812, 19.539], [3.853, 1.907, 23.71], [4.291, 3.702, 18.268], [2.078, 0.192, 18.027], [1.044, 8.916, 23.638], [4.834, 1.937, 19.962], [2.42, 8.912, 22.171], [1.01, 7.16, 21.693], [3.536, 0.165, 21.884], [3.853, 8.909, 23.696], [10.688, 5.682, 18.868], [6.192, 0.343, 19.598], [5.835, 3.729, 19.628], [7.767, 9.019, 15.925], [9.102, 5.42, 23.708], [10.256, 0.166, 23.278], [6.263, 0.172, 21.696], [2.416, 1.912, 22.184], [8.131, 7.145, 18.201], [6.292, 8.913, 23.642], [5.144, 7.926, 13.36], [7.668, 5.414, 22.18], [0.913, -0.135, 19.554], [8.784, 3.665, 21.901], [3.594, 2.019, 16.319], [3.854, 5.414, 23.706], [6.471, 7.143, 19.44], [7.671, 8.916, 22.179], [1.978, 1.918, 20.023], [2.299, 8.926, 20.12], [8.901, 9.054, 17.729], [7.291, 0.141, 17.89], [5.001, 7.159, 23.27], [2.416, 5.409, 22.183], [9.105, 8.915, 23.707], [4.204, 5.727, 17.593], [1.043, 5.416, 23.654], [7.668, 1.916, 22.186], [2.629, 7.025, 17.931], [7.391, 1.929, 19.959], [10.408, 8.722, 16.498], [5.701, 5.485, 16.092], [7.078, 3.892, 18.058], [4.74, 0.236, 18.166], [7.13, 8.994, 20.016], [7.107, 2.212, 15.948], [9.104, 1.914, 23.714], [6.292, 5.413, 23.647], [1.044, 1.911, 23.657], [3.533, 3.661, 21.898], [9.672, 3.418, 19.19], [1.268, 1.31, 13.519], [9.804, 0.323, 18.459], [8.544, 2.02, 17.862], [10.479, 8.526, 19.164], [6.192, 6.725, 11.92], [6.054, 7.662, 15.43], [3.033, 4.776, 16.11], [4.432, 9.413, 15.403], [5.693, 0.526, 16.211], [6.436, 8.444, 10.658], [9.853, 0.444, 13.85], [1.746, 9.762, 14.548], [1.76, 3.117, 17.739], [3.266, 0.029, 12.447], [2.813, 7.312, 14.982], [7.754, 7.031, 13.67], [9.661, 8.872, 14.325], [1.852, 5.485, 14.113], [2.26, 8.907, 16.579]]}, "run_times": ["melt and quench of 2 cells with the learned potential PET-MAD, 64 runs (164 atoms): 1,841 to 7,386 s each on 4 vCPUs (AMD EPYC, Intel Xeon).", "r²SCAN relaxation in VASP, 128 runs (164 atoms): 1,684 to 7,032 s each on 16 vCPUs (AMD EPYC, Intel Xeon).", "HSE06 single point in VASP, 4 runs (164 atoms): 1,469 to 5,395 s each on 16 vCPUs (AMD EPYC, Intel Xeon)."]}